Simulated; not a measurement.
{"formula": "Ni2MnSn", "space_group": "Fm-3m", "property": "relaxed structure and ground state", "method": {"name": "PBE", "program": "dft", "in_general": "The crystal is relaxed with density functional theory in a plane-wave PAW code, using PBE, a GGA functional, with spin. DFT starts from a learned potential's guess (PET-MAD or PET-OMat) where that lies near the starting structure, and from the starting structure too where the guess goes far. A few collinear magnetic orders are tried wherever a moment survives, and the relaxation keeps the starting symmetry unless such an order lowers it. All this is at 0 K, for perfectly ordered crystals, without zero-point energy, spin–orbit coupling, a Hubbard U or long-range dispersion forces."}, "structure": {"cell": {"a": 6.058}, "sites": [["Ni", "8c", 0.25, 0.25, 0.25], ["Mn", "4a", 0, 0, 0], ["Sn", "4b", 0.5, 0.5, 0.5]], "relaxed_in": "PBE", "starting_structure": "a measured one from the Crystallography Open Database", "before_relaxation": {"space_group": "Fm-3m", "cell": {"a": 6.06}, "sites": [["Ni", "8c", 0.25, 0.25, 0.25], ["Mn", "4a", 0, 0, 0], ["Sn", "4b", 0.5, 0.5, 0.5]]}}, "values": {"volume_Å3_per_atom": 13.9, "density_g_per_cm3": 8.69, "formation_energy_eV_per_atom": -0.148, "band_gap_eV": 0.0, "magnetic_order": "ferromagnetic", "net_spin_moment_μB_per_formula_unit": 4.1, "largest_atomic_spin_moment_μB": 3.55}, "measured": ["Measured at an unlisted temperature: a = 6.060 Å (Physica Status Solidi, Sectio A: Applied Research 76, K117, 1983; COD 1537755). The relaxed volume is 0.1% smaller."], "notes_on_the_results": {"notes": ["Relaxed Ni₂MnSn: space group Fm-3m, 4 atoms in the primitive cell, 13.90 Å³ per atom, 8.69 g/cm³", "Neighbours: Ni has 4 Sn at 2.62 Å, 4 Mn at 2.62 Å and 6 Ni at 3.03 Å. Mn has 8 Ni at 2.62 Å and 6 Sn at 3.03 Å. Sn has 8 Ni at 2.62 Å and 6 Mn at 3.03 Å.", "Formation energy: −0.148 eV per atom, from ferromagnetic fcc Ni (space group Fm-3m), α-Mn (space group I-43m, taken as ferrimagnetic, unlike the real metal) and grey Sn (space group Fd-3m).", "Magnetism: ferromagnetic, with a net moment of 4.10 μB per formula unit (μ₀M = 0.861 T). The moments within atomic spheres, whose radii are about 0.4 of each atom's shortest bond and so grow with it, are Ni 0.25, Mn 3.55 μB.", "This is the lowest state found from five collinear starts. On the structure relaxed from parallel spins, rougher runs with fewer k-points give the states these energies in meV per Mn, by the share of Mn–Mn pairs that are opposed: parallel, 0; 1/4 at 4.28 Å and half at 6.06 Å, +50; 2/3 at 4.28 Å and 1/3 at 6.06 Å, +63; half at 4.28 Å and all at 6.06 Å, +70. With each relaxed and with the full k-points, the best other state of short period lies 65 meV per Mn higher. An order that turns over less often, as with two layers up and two down, or unevenly, as with one spin in four, lies closer to parallel spins, at +50 meV per Mn in the rougher runs, but isn't counted as the best other state. The list leaves out further states, from +92 up.", "Band gap (PBE): none, so it is a metal. The density of states at the Fermi level, averaged over about 0.1 eV, is 0.63 per eV per atom. Its spin polarisation is 25%, in favour of the minority spin."]}, "run_times": {"this_calculation": ["PBE single point, 7 runs (spin-polarised): from 2 s (4 atoms, 6×6×6 k-mesh) to 10 s (16 atoms, 128 k-points, light settings) on 4 vCPUs (AMD EPYC), summing to 42 s.", "PBE relaxation, 2 runs (4 atoms, spin-polarised): 4 s (9×9×9 k-mesh, 5 steps) and 10 s (16×16×16 k-mesh, 4 steps) on 4 vCPUs (AMD EPYC).", "PBE relaxation (8 atoms, 392 k-points, spin-polarised, 5 steps): 11 s on 16 vCPUs (Intel Xeon).", "PBE single point with band energies (4 atoms, 16×16×16 k-mesh, bands at 132 k-points, spin-polarised): 7 s on 4 vCPUs (AMD EPYC).", "Together these used 7.1 vCPU-minutes."]}}